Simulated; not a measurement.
{"property": "core-level binding energies and their shifts (XPS)", "surface": "hydroxylated monoclinic HfO₂(001), with 7.6 bridging OH per nm²", "species": "HNMe2 (dimethylamine), adsorbed whole. Its N is bonded to 1 Hf of the surface.", "structure_from": "r²SCAN+rVV10 in our DFT code relaxed it, after a search with a learned potential. It's the lowest structure found in which the adsorbate stays whole, and its reactions, which may lead lower, weren't searched for. In that functional it lies at -1.20 eV from the clean slab and the free adsorbate.", "series": ["Core levels after adsorption of HNMe2 on hydroxylated HfO₂, changing its form and face", "Core levels after adsorption of HNMe2 on monoclinic HfO₂(001), changing how the surface is ended"], "slab": "The slab was cut from the bulk crystal, with 4 trilayers, of which the lowest is held. Water was split on it, at places that were sought with the learned potential PET-MAD and ranked in r²SCAN+rVV10. Its back has the same ending, which is held too. Here its cell has 23 H, 72 O, 32 Hf, 2 C and N in all, on 1.06 nm², which makes 0.95 of the added species per nm².", "definition": "A binding energy is the energy that takes one electron out of that atom's core shell, with the other electrons relaxed and the nuclei held, as in the main line of an X-ray photoelectron spectrum (XPS). It counts from the clean face's vacuum level, with the substrate's own lines held where they are on the clean face, as spectra are aligned in practice. A measured spectrum counts from the sample's Fermi level, and so lies several eV lower, so it's the distances between the lines here, the substrate's included, that compare with one. A shift is this line less the other, so that a positive one is a higher binding energy. Its initial-state part is the change in the depth of the shell's Kohn–Sham level without a hole, and its final-state part is the rest, which is negative where the hole is better screened. Satellites, multiplets and vibrations are left out.", "method": "Plane-wave PAW DFT in VASP 6.6.1, in r²SCAN, HSE06 and PBEsol, all on that one structure, with a cutoff of 450 eV, real-space projectors, Gaussian smearing of 0.05 eV, the Γ point, and the Coulomb kernel cut off across the vacuum. The PAW files are H, O, Hf_sv_GW, C and N_GW. Each energy is the difference of two self-consistent total energies, with and without the hole (ΔSCF). The hole is spherical and has no spin, and the rest of the core is frozen. The runs have no spin. The electron leaves the slab. Our own classical correction turns the thin slab, with a hole in every cell, into a thick solid with one hole. It treats the hole as a charge in a layered dielectric (after Komsa and Pasquarello, Phys. Rev. Lett. 110, 095505, 2013), whose permittivity is the slab's own answer to a field in r²SCAN. With a hole the bands' fillings are held, with few or no empty bands, so VASP's warnings of too few bands and of their order are expected. The energy is minimised until a step gains under 3 meV, or for at most 16 steps (twice, if those still gain over 30), in PBEsol from the ground state's orbitals, and then in each other functional from the last one's. That aims at the state which grows out of the ground state, though where the hole pulls an empty level down, electrons can drift into it. Charges are Bader's, from critic2, and count the hole's own. They're only a rough guide to a shift, since a hole makes its atom's basin swell, and the border between two atoms of one element moves easily. So a species' gain of Bader electrons overstates what the hole draws from the slab, most of all where its atom is bonded to the surface. A bond here is a distance within about 0.4 Å of the sum of two covalent radii.", "scale": "The calculation gives only differences, so each functional is made to match one measured line of each element, which no shift depends on: N 1s at 405.52 eV in NH3 gas (as given by Jana and Herbert, 2023); C 1s at 290.84 eV in CH4 gas (as given by Wang and Chong, 2025); Hf 4f7/2 at 14.2 eV from the Fermi level in hafnium (as given by the X-Ray Data Booklet), with HSE06 made to match r²SCAN on HfCl4 gas instead; O 1s at 539.9 eV in H2O gas (as given by Ozaki et al., 2016). ", "known_errors": "Our lab check was on OH, water and small molecules on oxides, half of them on TiO₂. r²SCAN missed 14 measured shifts between two lines of one element in one sample by 0.30 eV on average, or 11% of their mean size (HSE06 by 0.31 eV and PBEsol by 0.29 eV), and by 1.1 at most, and had the right sign in 14 of the 14 of 0.2 eV or more. It missed 4 distances between lines of unlike elements by 0.34 eV on average, or 0.16% (HSE06 by 0.26 eV and PBEsol by 0.53 eV), and by 0.5 at most. That met our own marks. It had no case like this one, with such a species on this sort of substrate, so these values' errors may be larger. A transition metal's own line in a compound is less sure: r²SCAN missed 6 measured shifts of Ti, Cr, Fe and Co between gases by 0.45 eV on average, or 18% (HSE06 by 0.30 eV). The scale of Hf is set in a metallic crystal, and carries over to other materials less well. On such scales r²SCAN's binding energies of gases were off from measurements by -0.1 to +0.1 eV for Sn, -1.2 to -0.3 eV for Ti, -1.1 to -0.3 eV for Cr, +0.3 to +0.4 eV for Fe and +0.2 to +0.9 eV for Co (at most 0.3%), and no other element was tested. A distance between such a line and another element's has that error too, and shifts between like compounds should be surer. On the molecules by which we chose the PAW files, r²SCAN's shifts differed on average from those of all-electron PySCF, whose whole core relaxes, by 0.04 eV for N (1%; 8 molecules; 0.02 eV in the final-state part alone), 0.05 eV for C (1%; 10 molecules; 0.03 eV in the final-state part alone), 0.04 eV for Hf (2%; 3 molecules; 0.25 eV in the final-state part alone) and 0.03 eV for O (2%; 8 molecules; 0.05 eV in the final-state part alone). In tests on a few insulators and semiconductors, a line moved by 0.03 eV on average and 0.16 at most with the holes twice as far apart, at the same coverage (21 holes, in PBEsol); by 0.03 eV on average and 0.10 at most with a thicker slab (9 holes, in PBEsol); by 0.01 eV on average and 0.08 at most with a finer k-mesh (15 holes, in PBEsol); by 0.03 eV on average and 0.13 at most with a cutoff of 600 eV and exact projectors (9 holes, in r²SCAN). Between our thin slabs of one compound, the distance of the substrate's own lines from each other varies by up to about 0.4 eV (0.7 in SrTiO₃). No shift of a surface species from a free molecule was checked against measurements, and such a one also has the error of the face's vacuum level. The lines are for this coverage, and include the field of the species in the other cells. In three PBEsol tests outside metals, a quarter of the coverage moved a line by 0.14 to 0.37 eV, or 14 to 27% of the species' change to the vacuum level. A line also depends on its structure: bonds 0.02 Å shorter moved one molecule's Hf 4f by 0.22 eV.", "substrate": {"about": "Its own lines are of a hole on one atom near the clean slab's middle, which is only 5 Å under its outermost atoms, moved by their initial-state shifts to the mean of that element's atoms there.", "binding_energy_eV": {"Hf 4f7/2": {"r²SCAN": 21.39, "HSE06": 21.39, "PBEsol": 21.0}, "O 1s": {"r²SCAN": 535.3, "HSE06": 535.31, "PBEsol": 535.4}}, "standard_deviation_of_those_atoms'_levels_in_r²SCAN_eV": {"Hf": 0.03, "O": 0.16}, "electronic_permittivity_in_the_slab's_middle_in_r²SCAN": 4.3, "change_of_the_vacuum_level_from_the_clean_face's_in_r²SCAN_eV": -0.72}, "lines": [{"line": "N 1s", "atom": "N1", "which_is": "N in HNMe2, bonded to H and 2 C, and to Hf of the surface", "atoms_like_it_with_itself": 1, "bond_lengths_ang": {"H": [1.02], "C": [1.47, 1.48], "surface Hf": [2.46]}, "height_over_the_clean_face's_outermost_heavy_atom_ang": 1.3, "binding_energy_eV": {"r²SCAN": 404.91, "HSE06": 405.0, "PBEsol": 404.96}, "shifts": [{"from": "free HNMe2's N bonded to H and 2 C", "eV": {"r²SCAN": 0.05, "HSE06": 0.12, "PBEsol": -0.01}, "initial-state_part_in_r²SCAN_eV": 1.68, "final-state_part_in_r²SCAN_eV": -1.63}], "in_r²SCAN": {"bader_charge_without_and_with_the_hole_e": [-1.2, -1.21], "species'_gain_of_bader_electrons_with_the_hole": 0.16, "correction_for_the_hole's_images_already_included_eV": 3.39}}, {"line": "C 1s", "atom": "C2", "which_is": "C in HNMe2, bonded to 3 H and N", "atoms_like_it_with_itself": 2, "bond_lengths_ang": {"H": [1.09, 1.09, 1.1], "N": [1.48]}, "height_over_the_clean_face's_outermost_heavy_atom_ang": 1.6, "binding_energy_eV": {"r²SCAN": 290.6, "HSE06": 290.65, "PBEsol": 290.53}, "shifts": [{"from": "free HNMe2's C bonded to 3 H and N", "eV": {"r²SCAN": -0.8, "HSE06": -0.77, "PBEsol": -0.88}, "initial-state_part_in_r²SCAN_eV": 0.59, "final-state_part_in_r²SCAN_eV": -1.39}], "in_r²SCAN": {"bader_charge_without_and_with_the_hole_e": [0.23, -0.82], "species'_gain_of_bader_electrons_with_the_hole": 0.13, "range_of_the_like_atoms'_initial-state_shifts_from_this_one_eV": [0.0, 0.32], "correction_for_the_hole's_images_already_included_eV": 3.43}}, {"line": "Hf 4f7/2", "atom": "Hf3", "which_is": "surface Hf bonded to 6 O, and to N of the species", "atoms_like_it_with_itself": 1, "bond_lengths_ang": {"O": [2.0, 2.06, 2.13, 2.16, 2.16, 2.27], "species N": [2.46]}, "height_over_the_clean_face's_outermost_heavy_atom_ang": -1.1, "binding_energy_eV": {"r²SCAN": 21.37, "HSE06": 21.37, "PBEsol": 20.98}, "shifts": [{"from": "the substrate's own line", "eV": {"r²SCAN": -0.02, "HSE06": -0.02, "PBEsol": -0.02}, "initial-state_part_in_r²SCAN_eV": -0.17, "final-state_part_in_r²SCAN_eV": 0.15}], "in_r²SCAN": {"bader_charge_without_and_with_the_hole_e": [2.63, 2.76], "correction_for_the_hole's_images_already_included_eV": 3.0}}], "agreement_of_the_functionals": {"shifts_whose_sign_they_agree_on": 1, "shifts_whose_sign_they_disagree_on": 0, "other_shifts_within_0.1_eV_of_zero_in_one_or_more": 2, "their_mean_span": "0.08 eV, or 28% of the shifts' mean size"}, "clean_face's_top_atoms'_binding_energies_in_r²SCAN_eV": ["Hf bonded to 6 O, 1.2 Å deep: 21.38", "Hf bonded to 7 O, 1.5 Å deep: 21.54"], "structure": {"about": "In Å, with z along the outward normal. The atoms with lines are numbered, and the rest of the species and the slab's nearest atoms follow.", "cell_ang": [[10.179, 0.0, 0.0], [0.0, 10.368, 0.0], [0.0, 0.0, 25.0]], "atoms": ["N1 0.00 0.00 0.00", "C2 0.55 1.32 0.35", "Hf3 -0.66 -0.43 -2.33", "C 0.70 -1.03 0.79", "H 0.08 2.09 -0.27", "H 0.39 1.55 1.41", "H 1.62 1.31 0.15", "H -0.98 0.00 0.26", "H 0.26 -2.01 0.60", "H 0.63 -0.81 1.86", "H 1.75 -1.06 0.50", "O -2.22 0.55 -1.55", "O 0.57 1.10 -2.97", "H -1.00 -2.78 -0.87", "O -1.21 -1.89 -3.78", "H 1.80 -0.86 -1.62", "O 1.21 -1.48 -2.10", "O -1.52 -2.06 -1.23", "O -1.47 3.14 -1.34", "O -1.70 0.62 -4.06", "H -1.83 3.30 -0.46", "O 3.07 0.60 -1.55", "O 1.19 3.76 -1.99", "O 3.60 -2.04 -1.28", "H -3.32 -0.76 -1.62", "H 4.17 2.49 -0.87", "O 3.60 3.15 -1.27", "Hf 2.35 2.08 -2.73", "H 1.81 4.40 -1.57", "H 4.16 -2.69 -0.86", "Hf -2.76 2.07 -2.74", "Hf -2.73 -3.09 -2.73", "Hf -0.13 1.71 -4.98", "O -3.94 -1.46 -1.97", "Hf -2.34 -0.91 -5.41"]}, "run_times": ["the ground state of a slab in VASP, in PBEsol and then r²SCAN and then HSE06, with its answer to a field (130 atoms): 2,197 s on 16 vCPUs (AMD EPYC).", "a core hole of a slab in VASP, in PBEsol and then r²SCAN and then HSE06, 3 runs (130 atoms): 1,272 to 1,573 s each on 16 vCPUs (AMD EPYC, Intel Xeon)."]}